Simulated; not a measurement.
{"material": "amorphous SiO₂/largely crystalline HfO₂ with an oxide layer of 75% Al and 25% Ho", "family": "dipole layers between amorphous silica and largely crystalline hafnia", "design": {"dopant": "Al", "codopant": "Ho", "share": 25}, "added_cations_1e14_per_cm2": {"Al": 5.44, "Ho": 1.81}, "method": "Learned potentials made this structure. NEP89 quenched the two films, and PET-MAD relaxed them, and then, with every mass set to 25 u, melted the middle of the stack at 5000 K, held it at 3200 K for 4.5 ps, cooled it to 1400 K in 9 ps and then to 100 K, and relaxed it. r²SCAN in our DFT code at 500 eV (PAW, Γ point, dipole correction) then relaxed it for up to 12 steps, towards 0.12 eV/Å. Atoms tagged 0 stayed where the potentials put them, and those tagged 2 moved as one body. The undoped stacks' and crystalline oxides' values were calculated beforehand in our DFT code, with the same PAW files. A threshold shift is the vacuum step of a blank, which is the same stack with a layer of HfO₂, less this stack's. The learned potential is poor for open 4f shells, so it melted Y in place of Ho, and only the DFT relaxation tells the two apart. There Ho is trivalent, with its 4f electrons held in the core, so their levels are left out of the gap.", "check_against_measurements": "This method missed its check: for six elements, differences between mean shifts were 0.32 V off, where 0.25 was allowed and predicting no change gives 0.44. That supports a large change's direction, and not its size. The other quantities are unchecked. Measured with Al alone, in other stacks: +40 mV for each 10¹⁴/cm² (Suarez-Segovia et al., IEEE Electron Device Letters), and +0.12 V for 0.56 nm of its oxide (Zheng et al., IEEE Transactions on Electron Devices, 2022). No measured shift was compared for Ho.", "limits": "There is no silicon channel, gate metal or fixed charge, and the layer was put at the interface by hand. The potentials have no explicit long-range electrostatics. PET-MAD's energies favour large dipoles more than r²SCAN's do, so it probably exaggerates differences between layers. The slab's free faces can set its gap. The melt's height is fixed by an assumed volume for each oxide, which the added thickness mostly repeats.", "note": "This is one small glass. Its step scatters from glass to glass by 0.6 to 1.2 V, depending on the layer, so only the mean of many is a prediction. A state's shares are as our DFT code divides it among the atoms, and another division would give other shares.", "caution": "Some of these results are doubtful; see the notes after them.", "zero_of_the_shifts": "The blank only adds HfO₂ to HfO₂, which should shift nothing, yet its vacuum step lies 0.26 ± 0.05 V from that of the stack with no layer, for an unknown cause. So the zero of these shifts is unsure by about that much, and those from the blank were mostly more negative than the measured ones.", "threshold_shift_of_all_cells_V": {"mean": 0.084, "standard_error": 0.072, "cells": 127, "mean_from_the_stack_with_no_layer": 0.348}, "r2SCAN": {"vacuum_step_hafnia_less_silica_eV": -1.013, "slab_gap_eV": 4.279, "highest_filled_state_shares": {"O": 0.95, "Si": 0.0, "Hf": 0.03, "Al": 0.02, "Ho": 0.0}, "lowest_empty_state_shares": {"O": 0.39, "Si": 0.0, "Hf": 0.6, "Al": 0.0, "Ho": 0.01}, "threshold_shift_V": 0.217, "largest_force_left_eV_per_angstrom": 0.11, "dopants": {"Al": {"effective_coordination_number": 4.22, "oxygen_bond_angstrom": 1.795, "share_of_its_oxygens_on_Si": 0.32, "share_of_its_oxygens_on_Hf": 0.58}, "Ho": {"effective_coordination_number": 4.07, "oxygen_bond_angstrom": 2.218, "share_of_its_oxygens_on_Si": 0.67, "share_of_its_oxygens_on_Hf": 0.11}}, "Si_O_Si_bridges": 43, "oxygens_on_one_Si": 10, "O_O_bonds": 0}, "structure_from_the_learned_potentials": {"cell_angstrom": [10.5, 10.5, 29.0], "elements": "O Si O O Si O O O Si O O O Si Si O O Si O O Si Si Si O O O O O O O Si Si O O Si O Si Si O Si O O O O O O O Si O O Si O Si O Si O Si O O O Si O O O Si O O Si Si O O O O O O Hf O O Hf O Hf O Hf O O Hf O O O O O O Hf O O Hf Hf O O Hf O Hf O O O O O O Hf Hf Hf O Hf O Hf Hf O Hf O O O O Hf O O O Hf Hf O O Hf O O O Hf O O Hf O O O Hf O O O O O O O Al O O Al O O Al Al Ho O Al O O O Ho Al", "tags": "11101001111001111000000001101101110011010000100011111010011010010000101122212222121121212211212111112211211111222112112211221221122212111222122111111111111111111111", "positions_angstrom": [[2.859, 7.926, 12.507], [1.569, 8.328, 11.58], [5.976, 6.18, 9.246], [5.727, 4.44, 7.47], [6.799, 8.878, 11.878], [9.86, 3.636, 6.071], [4.069, 10.345, 7.809], [4.373, 5.756, 12.477], [0.165, 4.541, 11.627], [6.985, 3.949, 9.905], [7.38, 8.085, 10.57], [3.89, 1.062, 5.467], [5.192, 7.603, 6.255], [5.882, 1.332, 11.227], [0.852, 4.77, 10.148], [3.206, 5.743, 9.259], [1.6, 6.013, 9.42], [2.062, 2.992, 5.819], [9.553, 6.292, 6.229], [6.739, 4.906, 8.628], [4.602, 10.347, 6.264], [10.162, 10.208, 6.697], [0.714, 2.523, 8.007], [4.682, 3.587, 5.382], [3.867, 2.398, 7.725], [0.928, 2.206, 16.865], [2.266, 1.123, 12.36], [0.279, 1.008, 5.899], [8.911, 2.262, 9.282], [8.492, 8.683, 9.532], [3.622, 2.554, 6.106], [1.32, 7.223, 10.446], [1.161, 3.485, 12.419], [9.551, 9.707, 12.172], [6.201, 0.14, 6.432], [4.479, 6.776, 9.098], [4.26, 7.33, 11.958], [0.627, 1.424, 10.423], [4.22, 1.172, 8.751], [3.087, 1.29, 9.844], [7.399, 4.626, 5.494], [4.439, 8.884, 5.557], [8.222, 4.952, 7.942], [5.248, 6.187, 5.46], [5.582, 1.324, 9.598], [1.017, 6.368, 7.936], [5.783, 4.693, 5.878], [9.318, 7.638, 8.564], [10.412, 6.907, 16.196], [0.917, 3.177, 15.524], [4.86, 2.228, 12.09], [2.041, 0.686, 10.841], [9.888, 0.678, 12.687], [8.778, 4.847, 6.395], [5.971, 10.248, 11.633], [7.301, 9.563, 6.934], [8.658, 9.953, 6.155], [10.407, 5.802, 12.554], [5.686, 7.882, 12.56], [10.303, 7.266, 7.32], [7.389, 1.908, 11.421], [10.142, 0.188, 8.251], [4.367, 7.405, 7.625], [8.146, 2.992, 10.508], [7.586, 9.566, 8.537], [0.325, 8.695, 6.666], [10.347, 1.604, 9.018], [0.586, 2.57, 6.391], [9.245, 3.756, 11.408], [6.732, 8.081, 6.532], [9.419, 9.576, 10.531], [4.313, 7.732, 10.386], [8.731, 9.42, 21.603], [5.232, 6.698, 21.802], [1.732, 8.172, 23.188], [0.379, 8.061, 18.928], [3.474, 1.776, 23.612], [10.478, 0.335, 22.082], [5.225, 4.168, 21.606], [10.478, 5.584, 22.089], [8.599, 7.46, 18.172], [5.234, 8.171, 23.193], [3.432, 5.329, 20.009], [3.255, 9.724, 15.616], [6.98, 0.334, 22.089], [6.304, 2.552, 16.567], [6.978, 1.773, 23.617], [6.924, 5.336, 19.731], [10.482, 9.467, 23.555], [1.73, 6.697, 21.8], [5.012, 4.362, 14.659], [8.567, 3.821, 19.44], [1.728, 1.448, 21.796], [1.19, 1.87, 14.515], [8.726, 2.92, 23.193], [1.894, 9.318, 19.449], [1.469, 10.469, 17.847], [5.14, 7.203, 15.016], [6.828, 1.364, 18.003], [1.566, 4.881, 17.828], [1.726, 2.92, 23.189], [6.985, 9.467, 23.565], [10.142, 4.021, 15.159], [6.796, 5.571, 16.859], [3.481, 7.028, 23.612], [8.043, 8.09, 15.404], [3.39, 2.784, 19.424], [4.906, 4.022, 19.455], [10.356, 1.251, 18.402], [4.044, 8.136, 16.504], [10.478, 1.773, 23.613], [3.48, 5.584, 22.087], [8.731, 6.698, 21.801], [1.685, 0.307, 15.864], [1.797, 3.939, 19.608], [8.728, 1.451, 21.8], [10.478, 6.201, 18.134], [3.49, 8.369, 18.563], [3.484, 9.47, 23.563], [10.483, 7.025, 23.616], [0.095, 2.775, 19.649], [8.555, 9.074, 19.565], [5.237, 9.418, 21.607], [5.23, 1.447, 21.803], [6.805, 8.02, 19.759], [8.733, 8.171, 23.19], [6.979, 5.583, 22.09], [0.046, 5.36, 20.019], [7.227, 5.911, 14.243], [3.479, 0.334, 22.086], [6.969, 4.216, 23.567], [1.736, 9.419, 21.602], [4.439, 4.484, 17.44], [5.226, 2.922, 23.191], [5.9, 7.79, 17.41], [10.445, 10.471, 19.983], [5.199, 9.322, 19.374], [8.72, 4.17, 21.609], [6.983, 7.024, 23.618], [1.726, 4.169, 21.606], [9.466, 8.648, 16.51], [10.471, 4.216, 23.563], [3.475, 4.219, 23.564], [6.593, 2.815, 19.38], [9.063, 4.86, 17.928], [8.126, 9.174, 12.782], [0.298, 8.686, 12.525], [2.831, 6.693, 16.311], [0.693, 1.793, 12.807], [8.834, 10.183, 17.833], [2.369, 3.941, 15.357], [5.802, 4.177, 16.275], [8.678, 2.23, 18.103], [3.534, 10.425, 20.048], [5.525, 5.88, 13.874], [2.914, 5.029, 16.671], [3.547, 3.484, 13.148], [5.418, 10.47, 17.818], [6.727, 7.011, 15.786], [7.088, 0.057, 19.89], [1.953, 9.61, 10.673], [0.139, 9.799, 15.43], [9.402, 5.908, 14.434], [6.966, 6.667, 18.458]]}, "structure_after_r2SCAN": {"cell_angstrom": [10.5, 10.5, 29.0], "elements": "O Si O O Si O O O Si O O O Si Si O O Si O O Si Si Si O O O O O O O Si Si O O Si O Si Si O Si O O O O O O O Si O O Si O Si O Si O Si O O O Si O O O Si O O Si Si O O O O O O Hf O O Hf O Hf O Hf O O Hf O O O O O O Hf O O Hf Hf O O Hf O Hf O O O O O O Hf Hf Hf O Hf O Hf Hf O Hf O O O O Hf O O O Hf Hf O O Hf O O O Hf O O Hf O O O Hf O O O O O O O Al O O Al O O Al Al Ho O Al O O O Ho Al", "tags": "11101001111001111000000001101101110011010000100011111010011010010000101122212222121121212211212111112211211111222112112211221221122212111222122111111111111111111111", "positions_angstrom": [[2.86, 7.859, 12.518], [1.595, 8.318, 11.595], [5.978, 6.182, 9.234], [5.727, 4.44, 7.47], [6.786, 8.818, 11.883], [9.86, 3.636, 6.071], [4.069, 10.345, 7.809], [4.342, 5.675, 12.431], [0.118, 4.533, 11.674], [6.967, 3.935, 9.894], [7.363, 8.042, 10.559], [3.89, 1.062, 5.467], [5.192, 7.603, 6.255], [5.888, 1.283, 11.223], [0.852, 4.803, 10.222], [3.195, 5.748, 9.251], [1.593, 6.024, 9.434], [2.062, 2.992, 5.819], [9.553, 6.292, 6.229], [6.739, 4.906, 8.628], [4.602, 10.347, 6.264], [10.162, 10.208, 6.697], [0.714, 2.523, 8.007], [4.682, 3.587, 5.382], [3.867, 2.398, 7.725], [0.592, 1.895, 16.893], [2.25, 1.197, 12.365], [0.279, 1.008, 5.899], [8.905, 2.256, 9.268], [8.473, 8.658, 9.532], [3.622, 2.554, 6.106], [1.308, 7.261, 10.425], [1.072, 3.442, 12.477], [9.534, 9.636, 12.169], [6.201, 0.14, 6.432], [4.479, 6.776, 9.098], [4.273, 7.263, 11.98], [0.619, 1.408, 10.427], [4.22, 1.172, 8.751], [3.075, 1.299, 9.834], [7.399, 4.626, 5.494], [4.439, 8.884, 5.557], [8.222, 4.952, 7.942], [5.248, 6.187, 5.46], [5.579, 1.305, 9.596], [1.017, 6.368, 7.936], [5.783, 4.693, 5.878], [9.318, 7.638, 8.564], [10.086, 6.568, 16.241], [0.696, 2.882, 15.571], [4.84, 2.132, 12.096], [2.044, 0.704, 10.848], [9.822, 0.627, 12.647], [8.778, 4.847, 6.395], [6.002, 10.206, 11.611], [7.301, 9.563, 6.934], [8.658, 9.953, 6.155], [10.282, 5.745, 12.643], [5.667, 7.865, 12.586], [10.303, 7.266, 7.32], [7.38, 1.892, 11.408], [10.142, 0.188, 8.251], [4.367, 7.405, 7.625], [8.125, 2.974, 10.49], [7.586, 9.566, 8.537], [0.325, 8.695, 6.666], [10.347, 1.604, 9.018], [0.586, 2.57, 6.391], [9.215, 3.74, 11.393], [6.732, 8.081, 6.532], [9.408, 9.53, 10.531], [4.32, 7.704, 10.406], [8.393, 9.046, 21.658], [4.894, 6.323, 21.857], [1.394, 7.797, 23.243], [0.097, 7.704, 18.95], [3.136, 1.401, 23.666], [10.14, -0.04, 22.136], [4.887, 3.793, 21.66], [10.14, 5.209, 22.144], [8.293, 7.125, 18.23], [4.896, 7.796, 23.247], [3.091, 4.975, 20.067], [2.967, 9.452, 15.633], [6.642, -0.041, 22.144], [5.958, 2.258, 16.626], [6.639, 1.398, 23.672], [6.596, 4.991, 19.767], [10.144, 9.092, 23.61], [1.392, 6.322, 21.855], [4.773, 4.085, 14.672], [8.255, 3.476, 19.489], [1.39, 1.073, 21.851], [1.037, 1.605, 14.541], [8.388, 2.545, 23.248], [1.575, 8.982, 19.482], [1.153, 10.142, 17.881], [4.895, 6.929, 15.016], [6.481, 1.05, 18.04], [1.262, 4.586, 17.889], [1.388, 2.545, 23.244], [6.647, 9.092, 23.62], [9.934, 3.705, 15.109], [6.512, 5.273, 16.886], [3.143, 6.653, 23.666], [7.733, 7.877, 15.476], [3.055, 2.457, 19.414], [4.578, 3.687, 19.505], [10.031, 0.905, 18.44], [3.77, 7.855, 16.512], [10.14, 1.398, 23.668], [3.141, 5.21, 22.142], [8.392, 6.323, 21.856], [1.397, 0.01, 15.904], [1.47, 3.599, 19.658], [8.39, 1.076, 21.854], [10.14, 5.858, 18.189], [3.175, 8.056, 18.572], [3.146, 9.095, 23.618], [10.145, 6.65, 23.671], [-0.218, 2.416, 19.688], [8.213, 8.747, 19.617], [4.899, 9.043, 21.662], [4.892, 1.072, 21.858], [6.475, 7.672, 19.808], [8.394, 7.796, 23.244], [6.641, 5.208, 22.145], [-0.312, 4.998, 20.064], [7.021, 5.646, 14.295], [3.141, -0.041, 22.141], [6.631, 3.841, 23.621], [1.398, 9.044, 21.657], [4.155, 4.217, 17.496], [4.888, 2.547, 23.246], [5.591, 7.462, 17.453], [10.118, 10.124, 20.027], [4.875, 8.975, 19.414], [8.382, 3.795, 21.663], [6.645, 6.649, 23.672], [1.388, 3.794, 21.661], [9.195, 8.343, 16.555], [10.133, 3.841, 23.617], [3.136, 3.844, 23.618], [6.232, 2.459, 19.444], [8.734, 4.501, 17.972], [8.124, 9.081, 12.784], [0.318, 8.673, 12.525], [2.562, 6.41, 16.335], [0.603, 1.741, 12.822], [8.55, 9.838, 17.882], [2.14, 3.648, 15.464], [5.504, 3.895, 16.325], [8.336, 1.872, 18.187], [3.21, 10.072, 20.098], [5.328, 5.592, 13.908], [2.624, 4.762, 16.757], [3.391, 3.172, 13.174], [5.109, 10.122, 17.854], [6.461, 6.739, 15.838], [6.761, -0.289, 19.936], [2.015, 9.626, 10.741], [-0.143, 9.498, 15.457], [9.181, 5.598, 14.474], [6.649, 6.334, 18.502]]}, "notes_on_the_results": {"known_limit": "Where our DFT code holds a lanthanide's 4f shell in the core, it uses pslibrary's PAW files with an added f projector. That projector was set by agreement with VASP, so a repeat in VASP isn't wholly independent. "}, "run_times": ["melt and quench of 2 cells with the learned potential PET-MAD, 64 runs (164 atoms): 3,241 to 6,886 s each on 4 vCPUs (AMD EPYC, Intel Xeon).", "r²SCAN relaxation in our DFT code, 128 runs (164 atoms): 120 to 968 s each on 16 vCPUs (AMD EPYC, Intel Xeon).", "HSE06 single point in our DFT code, 4 runs (164 atoms): 566 to 756 s each on 16 vCPUs (AMD EPYC, Intel Xeon)."]}